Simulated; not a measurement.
{"formula": "K2ZnSb(SH)S3", "space_group": "P-1", "property": "point defect", "of": {"defect": "O on S's site", "site": ["S", "2i", 0.2192, 0.6129, 0.9501]}, "method": {"name": "r²SCAN supercell at one k-point, searched from several starting structures in PBEsol, corrected for its size, and set against HSE06's band edges", "program": "VASP 6.6.1, with our DFT code for the band edges and the permittivity, and pydefect 0.10.1 for the correction"}, "notes": ["The band edges are HSE06's, by our DFT code, 3.7 eV apart. Aligned by the mean electrostatic potential, HSE06's valence-band top lies 0.36 eV below r²SCAN's, and its conduction-band bottom 0.20 eV above r²SCAN's, whose gap is 3.13 eV with the supercell's settings. These values leave out spin–orbit coupling, which narrows the ground state's gap by 0.03 eV. Unless it is said below, a deep level stays put while those edges move, so its depth changes by that edge's shift.", "An electron that might trap itself beside it wasn't sought. Only the nearest neighbours are listed, so longer bonds may be left out.", "The remaining notes are on the crystal's structure and ground state.", "The gap in r²SCAN is typically 20 to 30% too narrow, by our tests."], "caution": "Some of these results are doubtful; see the notes after them.", "values": {"stable_charges": null, "transition_levels": null, "formation_energy_with_fermi_level_at_valence_band_top_eV": null, "formation_energy_with_fermi_level_in_mid_gap_eV": null}, "structure": {"cell": {"a": 7.101, "b": 7.383, "c": 8.703, "alpha": 78.2, "beta": 89.04, "gamma": 86.51}, "sites": [["K", "2i", 0.205, 0.154, 0.0563], ["K", "2i", 0.268, 0.8866, 0.5828], ["Zn", "2i", 0.2617, 0.6241, 0.2147], ["Sb", "2i", 0.2523, 0.395, 0.6188], ["H", "2i", 0.4009, 0.6319, 0.9069], ["S", "2i", 0.0062, 0.8049, 0.2948], ["S", "2i", 0.2192, 0.6129, 0.9501], ["S", "2i", 0.3041, 0.3216, 0.3589], ["S", "2i", 0.4956, 0.1804, 0.7573]], "relaxed_in": "r²SCAN", "starting_structure": "a calculated one from the Open Quantum Materials Database"}, "ground_state": {"method": "r²SCAN", "program": "our DFT code", "energy_above_hull_meV_per_atom": 0, "magnetic_order": "none"}, "notes_on_the_results": {"notes": ["Charges from +2 to −2 were calculated, in a supercell of 54 atoms whose images lie 10.6 Å apart. There, at one mean-value k-point, away from Γ, VASP relaxed 20 defect structures with PBEsol, and then, with r²SCAN, the best at each charge that the defect held. A relaxation stops, often at its first step in the second functional, once it is predicted to gain under 4 meV more in the first or 8 meV in the second, and that gain is counted. One that runs out of steps may have up to 50 meV left. The size correction (after Kumagai and Oba) uses a static permittivity of 6.4 to 9.7 by axis. Of three sites it is on the one that is lowest at a charge of 0, by 0.43 and 0.49 eV in PBEsol. Its other charges were started only there, and on another site its levels may differ. Of the four sites that S has, only three were calculated.", "The defect's levels aren't settled, since at a charge of −2 the whole cell rearranged. Started from the same rearrangement, the perfect supercell gains nothing that matters in PBEsol, so the rearrangement is the defect's own, and reaches too far for this cell.", "The study goes on without counting those runs of the defect, so none of the numbers below is settled. As the Fermi level rises through the gap, the defect's charge goes from +1 to 0, then −1. (+1/0) lies 0.40 eV above the valence-band top and 3.29 eV below the conduction-band bottom: its hole traps itself on and around one Sb (one with 3 S neighbours). That comes from the closed shell's own orbital, counted from the band edge, which avoids the self-interaction that spreads such a carrier. This level moves with that edge, so HSE06's shift is no part of its depth. In our tests a carrier that spreads this far over its neighbours came out 0.2 to 0.3 eV too deep in a cell of the usual size. This study doesn't try the perfect crystal, which may trap a hole as deeply by itself. (0/−1) lies 3.19 eV above the valence-band top and 0.50 eV below the conduction-band bottom.", "At a charge of 0, it has 1 H at 0.97 Å, where S had 1 H at 1.35 Å, and lies 0.4 Å off the site. At a charge of −1, with one unpaired electron and 77% of the atoms' spin on two Sb and two S, it has 1 H at 0.97 Å, where S had 1 H at 1.35 Å, and lies 0.4 Å off the site. At a charge of +1 the defect has the trapped hole. 26% of its orbital is on one Sb, with 52% in all on four S nearby. The Sb's 3 bonds to S, of 2.44 Å, shorten by 0.06 Å. The Sb moves 0.19 Å relative to those neighbours.", "Formation energy, not settled: 0.66 eV with the Fermi level in mid-gap (0.26 eV at the valence-band top and 0.16 eV at the conduction-band bottom), with chemical potentials, counted from the elements at 0 K, of −2.61 eV for O and −0.40 eV for S, in equilibrium with solid ZnS from the Materials Project, solid KSbS₂ from the Materials Project, solid H₂O from the Materials Project, solid K₃SbS₃ from the Materials Project and solid K₃SbS₄ from the Materials Project. By these energies the crystal can't form from H₂ at 1000 K and 1 bar (−0.71 eV for H), so the growth that needs the least of that gas is taken, whether or not it is the best.", "At a charge of −1 the defect can capture a hole from the valence-band top, which frees 3.19 eV. Its luminescence isn't settled, since its levels aren't, so these numbers are only for information. The atoms then move, by 7.4 amu^½ Å in mass-weighted distance, and give 0.98 eV to phonons, so the emission peaks at 2.21 eV. Of that relaxation, 0.14 eV is the correction for the cell's size, mostly for the ions' polarisation beyond it. The motion and its forces are only those within the cell. By the forces that set off that motion, the phonons' mean energy is 25 meV, and so the Huang–Rhys factor is 39. That makes the band 0.37 eV wide at half its height in the cold, and 0.55 eV at 300 K. The two states' parabolas cross 1.3 eV up, which is the classical barrier to capture without light. Any error in HSE06's gap passes into these energies.", "At a charge of −2 at least one starting structure didn't settle, or rearranged the whole cell, and is left out.", "These further numbers aren't settled. Another state at a charge of −2 isn't counted, since the whole cell rearranged. If it is counted, then by r²SCAN's own states, at +2, +1, 0, −1 and −2, without the trapped one, (−1/−2) lies 0.32 eV below the conduction-band bottom."], "on_the_method": {"known_error": "This sort of defect wasn't checked systematically, but donors' levels deeper than 0.1 eV were 0.4 eV from measured ones on average, and anion vacancies' 0.6 eV; formation energies were 0.5 eV off for Schottky and Frenkel pairs, nearly all in halides, and a like calculation of neutral oxygen vacancies was 0.8 eV off."}}, "run_times": {"this_property": ["Our DFT code, r²SCAN single point (18 atoms, 24 k-points): 14 s on 4 vCPUs (AMD EPYC).", "Our DFT code, HSE06 single point with band energies (18 atoms, 18 k-points, bands at 5 k-points): 3.5 min on 16 vCPUs (AMD EPYC).", "Our DFT code, r²SCAN single point with band energies (18 atoms, 48 k-points, bands at 4 k-points): 6 s on 16 vCPUs (AMD EPYC).", "Our DFT code, r²SCAN DFPT Γ-point phonons, permittivity and Born charges with their ground state (18 atoms, 24 k-points, further k-points of its own for the field's response): 75 s on 16 vCPUs (AMD EPYC).", "pydefect, finite-size charge corrections, 44 runs: 2 to 6 s each on 4 vCPUs, summing to 2.4 min.", "Its runs, timed or not, include those on the perfect crystal, and any on an element, but not those behind its hull of competing phases."]}}